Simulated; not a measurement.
{"formula": "RbK2Tl2Cl5", "space_group": "Immm", "property": "relaxed structure and formation energy", "method": {"name": "r²SCAN+rVV10", "program": "our DFT code"}, "notes": ["A learned potential took the relaxation's first steps, and DFT finished it. No distortion of lower symmetry was looked for, except any that an order of spins or orbitals brings, so the crystal may be unstable against one.", "The values with spin–orbit coupling rest on a further run, with no atom moved. All the others leave it out. In our tests on six compounds, our DFT code and VASP differed by 0.01 eV per atom on average in the coupling's effect on the formation energy.", "The hull is built from a list of measured and predicted phases of these elements, in the same method. Most of those were relaxed by a learned potential and then loosely by DFT, which in a few left the potential's cell as it was.", "Without spin–orbit coupling, which lowers free atoms of Tl, Pb, Bi and Po, the cohesive energy is too high.", "A label such as Cl1 counts that element's sites, in the structure's order.", "The formation energy is relative to bcc Rb, bcc K, hcp Tl and Cl₂ molecules.", "Our list of phases has no other structure of this formula, so none was compared.", "Without spin–orbit coupling, the gap in r²SCAN+rVV10 of a halide of Tl or Pb is typically about 10% too narrow.", "With spin–orbit coupling a gap in r²SCAN+rVV10 is usually too narrow, so it needn't be nearer the real one than the gap without."], "structure": {"cell": {"a": 4.466, "b": 6.347, "c": 22.547}, "sites": [["Rb", "2a", 0, 0, 0], ["K", "4i", 0, 0, 0.2009], ["Tl", "4i", 0, 0, 0.3978], ["Cl", "2d", 0.5, 0, 0.5], ["Cl", "4j", 0.5, 0, 0.1051], ["Cl", "4j", 0.5, 0, 0.297]], "relaxed_in": "r²SCAN+rVV10", "before_relaxation": {"source": "a calculated one, made by putting other elements into a structure from the Materials Project or the Crystallography Open Database and relaxing it with the learned potential PET-OMat", "space_group": "Immm", "cell": {"a": 4.578, "b": 6.506, "c": 23.077}, "sites": [["Rb", "2a", 0, 0, 0], ["K", "4i", 0, 0, 0.2009], ["Tl", "4i", 0, 0, 0.3976], ["Cl", "2d", 0.5, 0, 0.5], ["Cl", "4j", 0.5, 0, 0.1054], ["Cl", "4j", 0.5, 0, 0.2978]]}}, "values": {"formation_energy_eV_per_atom": -1.842, "energy_above_hull_meV_per_atom": 16, "cohesive_energy_eV_per_atom": 3.24, "band_gap_eV": 3.75, "gap_is_direct": true, "least_direct_gap_eV": 3.75, "density_g_per_cm3": 3.9, "volume_Å3_per_atom": 31.95, "magnetic_order": "none", "formation_energy_with_spin_orbit_eV_per_atom": -1.806, "band_gap_with_spin_orbit_eV": 3.35, "least_direct_gap_with_spin_orbit_eV": 3.35, "dimensions_of_bonding": 3, "is_polar": false, "nearest_neighbours_Å": {"K–Cl": 3.11, "Rb–Cl": 3.17, "Tl–Cl": 3.17}, "neighbours": {"Rb": "6 Cl (2 at 3.17 and 4 at 3.26 Å) [RbCl₆ octahedron, angles 87 to 93°]", "K": "6 Cl (4 at 3.11 and 2 at 3.17 Å) [KCl₆ octahedron]", "Tl": "6 Cl (2 at 3.17, 2 at 3.19 and 2 at 3.21 Å) [TlCl₆ octahedron]", "Cl1": "2 Rb at 3.17 Å and 4 Tl at 3.21 Å", "Cl2": "2 K at 3.11 Å, 2 Tl at 3.17 Å and 2 Rb at 3.26 Å", "Cl3": "4 K (2 at 3.11 and 2 at 3.17 Å) and 2 Tl at 3.19 Å"}, "lowest_mixture_of_other_formulas": [{"formula": "KCl", "space_group": "Fm-3m", "share_of_atoms": 0.4, "formation_energy_eV_per_atom": -2.288, "structure_is_from": "the Materials Project"}, {"formula": "TlCl", "space_group": "Pm-3m", "share_of_atoms": 0.4, "formation_energy_eV_per_atom": -1.214, "structure_is_from": "the Materials Project"}, {"formula": "RbCl", "space_group": "Pm-3m", "share_of_atoms": 0.2, "formation_energy_eV_per_atom": -2.282, "structure_is_from": "the Materials Project"}], "energy_above_that_mixture_meV_per_atom": 16}, "notes_on_the_results": {"notes": ["Through its 6 Cl, Tl shares edges with 3 Tl, and corners with 4 Tl (Tl–Cl–Tl 178 to 180°). That count leaves out Rb and K.", "The RbCl in the mixture lies 5 meV per atom below its usual form, which is in space group Fm-3m (COD 9009736).", "No moments survive from a start with parallel spins.", "The band gap is direct, at the zone-boundary point k = (0.5, 0.5, 0). The valence bands are as high at the zone-boundary point k = (0.5, 0.5, 0.5), to within 0.01 eV. Here k is in the reciprocal axes of the conventional cell."], "on_the_method": {"known_error": "On compounds with a large volume per atom in our tests, it missed measured formation enthalpies by 0.06 eV per atom and volumes by 1.7% on average. Its competing phases and elements may have used any of our builds. Put on one zero, their energies agreed within 0.13 meV per atom in nine of ten, but about one magnetic run in fifty ended in another state."}}, "run_times": {"relaxation_and_ground_state": ["Our DFT code, r²SCAN+rVV10 single point, 2 runs (10 atoms, 25 k-points): 7 s (spin-polarised) and 13 s on 4 vCPUs (Intel Xeon).", "Our DFT code, r²SCAN+rVV10 relaxation (10 atoms, 25 k-points, 6 steps): 24 s on 4 vCPUs (Intel Xeon).", "Our DFT code, r²SCAN+rVV10 relaxation (10 atoms, 120 k-points, 2 steps): 10 s on 16 vCPUs (Intel Xeon).", "Our DFT code, r²SCAN+rVV10 single point with band energies (10 atoms, 25 k-points, bands at 52 k-points): 10 s on 16 vCPUs (Intel Xeon).", "Our DFT code, r²SCAN+rVV10 single point with band energies (10 atoms, 25 k-points, bands at 23 k-points): 8 s on 4 vCPUs (Intel Xeon).", "Our DFT code, r²SCAN+rVV10+SOC single point with band energies, 2 runs (10 atoms, 25 k-points): 17 s (bands at 12 k-points) and 19 s (with a search for the band edges over many further k-points) on 16 vCPUs (Intel Xeon).", "Together these used 18 vCPU-minutes."]}}